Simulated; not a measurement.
{"formula": "ZnFeIrO6", "space_group": "P-31c", "property": "lattice thermal conductivity", "of": {"temperature_K": 300}, "method": {"name": "the phonons' Boltzmann equation with three-phonon, four-phonon and isotope scattering but none by spins, and wave-like tunnelling between branches, on forces from r²SCAN+U", "program": "The DFT code, phono3py 4.13 and FourPhonon 1.3, with our own scripts for the force constants", "known_error": "Our test against measurement left out runs that failed such a check."}, "notes": ["The crystal is taken as perfectly ordered, and any mixing of its elements on one kind of site, as in a solid solution, would usually lower the conductivity, and greatly if their masses differ widely.", "Wavevectors q are in the reciprocal axes of the conventional cell.", "The values leave out spin–orbit coupling.", "The remaining notes are on the crystal's structure and ground state.", "The magnetic orders were compared without spin–orbit coupling, which is strong on Ir, and can change which is lowest.", "r²SCAN+U can choose the wrong magnetic order, or give one to a crystal that really has none."], "caution": "Some of these results are doubtful; see the notes after them.", "values": {"conductivity_W_per_m_K": null}, "structure": {"cell": {"a": 5.008, "c": 8.799}, "sites": [["Zn", "2b", 0, 0, 0], ["Fe", "2c", "1/3", "2/3", 0.25], ["Ir", "2d", "2/3", "1/3", 0.25], ["O", "12i", 0.0035, 0.3527, 0.6318]], "relaxed_in": "r²SCAN+U (U = 2.5 eV on Fe)", "starting_structure": "a calculated one from the Alexandria database"}, "ground_state": {"method": "r²SCAN+U", "program": "dft", "energy_above_hull_meV_per_atom": 120, "magnetic_order": "antiferromagnetic", "kind_of_order_is_decided_in_this_method": false}, "notes_on_the_results": {"notes": ["The conductivity isn't settled, since the fitted force constants miss the cubic forces by 30.4%, where the limit is 25%. That is a failure of the fit, which in a magnet or a metal can come of the electrons changing their state as the atoms move.", "The solution itself came to 2.80 W/(m K), as a mean over directions. That and the figures below may be far off, and count as no values. The force constants were fitted to the forces in 40 randomly displaced supercells, without the long-range forces of Born charges, for which the crystal's gap in r²SCAN+U is too narrow.", "By direction, the solution came to 3.07 W/(m K) in the plane of a and b, and 2.25 along c.", "The forces are those of the antiferromagnetic state that was calculated, at 0 K. Its spins or orbitals then have less symmetry than the crystal, so the fit averages the force constants over their domains, and misses the harmonic forces by 7.8%. Heat that the spins carry is left out, and so is their scattering of phonons. That scattering would lower the lattice's part, above all where the spins are disordered. In our test at 300 K, MnF₂, MnO and MnTe, and NiO and Fe₂O₃ with a U, came out at 0.7 to 1.4 times their measured conductivities, but Cr₂O₃ at 3.4 times.", "The heat capacity is 3.04 MJ/(m³ K). In displacements as large as classical thermal motion's, the cubic forces are 17% of the harmonic ones. The strongest bonds set that figure, which says little of a loosely held atom. Over all the modes, most of which carry little heat, the phonons' widths are on average 3.8% of their frequencies. Four-phonon collisions make 8% of the scattering of those that carry the heat.", "Half of the heat is carried by phonons below 63 cm⁻¹, and nine tenths below 270, in a spectrum that reaches 687. Half is carried by free paths of over 12 nm, in modes that hold 1.1% of the heat capacity. Half is carried by phonons that are faster than 2.5 km/s, and half by those that live longer than 4.5 ps. These medians follow whichever modes still carry the heat, so more scattering can raise them.", "By frequency, in steps of 50 cm⁻¹ from zero, the shares of the heat are 37, 39, 8, 2, 3, 3, 2 and 3%, with 4% above 400. By branch, counted from the lowest at each wavevector, the first 6 carry 9, 23, 25, 10, 11 and 2%, and the other 48 together 19%.", "These are the 8 modes with the largest shares of the heat on this mesh of 405 wavevectors, each with its number of equivalent wavevectors, its frequency, speed and lifetime, and their joint share: branch 3 at q = (1/9, 0, 0), ×6, 49 cm⁻¹, 5.6 km/s, 12 ps, 9.1%; branch 2 at q = (1/9, 0, 1/5), ×12, 32 cm⁻¹, 2.7 km/s, 21 ps, 6.7%; branch 3 at q = (0, 0, 1/5), ×2, 36 cm⁻¹, 4.6 km/s, 31 ps, 5.4%; branch 3 at q = (1/9, 0, 1/5), ×12, 57 cm⁻¹, 4.8 km/s, 5.2 ps, 5.1%; branch 2 at q = (1/9, 0, 2/5), ×12, 47 cm⁻¹, 2.7 km/s, 12 ps, 2.8%; branch 5 at q = (2/9, 0, 1/5), ×12, 98 cm⁻¹, 4.4 km/s, 3.1 ps, 2.0%; branch 2 at q = (1/9, 0, 0), ×6, 21 cm⁻¹, 2.5 km/s, 12 ps, 1.9%; branch 4 at q = (1/9, 1/9, 0), ×6, 83 cm⁻¹, 4.3 km/s, 5.0 ps, 1.8%. The modes nearest Γ also stand for the longer waves that the mesh misses, so their shares, and those of the lowest frequencies, depend on the mesh.", "It would be 8% higher without four-phonon scattering, the same with one isotope of each element, and the same by relaxation times, which treat every collision as resisting the flow. Tunnelling between modes gives 16% of it, or 0.45 W/(m K), which is left out of the shares of the heat above. Our own correction for the longest sound waves, which phono3py's mesh samples poorly, gives 11% of the conductivity. In grains of 100 nm, whose walls scatter every phonon, it is 2.35 W/(m K), or 84% as much. That includes 0.45 W/(m K) of tunnelling, which was calculated again with the walls' scattering added to the modes' widths. Of the heat in those grains, tunnelling aside, half is carried below 76 cm⁻¹ and nine tenths below 310, and the lowest three branches carry 51%. With tunnelling, the conductivity within such a grain is 2.66 W/(m K) along a, 2.66 along b and 1.74 along c. Tunnelling isn't calculated again for the mean values without four-phonon scattering and with one isotope of each element, but is held at 0.45 W/(m K).", "By the fitted force constants, the lowest optical mode at Γ is 69 cm⁻¹, moving the atoms mostly perpendicular to c, with 59% of its kinetic energy on Ir, 23% on O and 18% on Fe; and the lowest mode of the waves that double the cell, at A, is 43 cm⁻¹, moving the atoms mostly perpendicular to c, with 51% of its kinetic energy on Ir, 22% on O, 15% on Fe and 12% on Zn. A mode can be low because its atoms are heavy, so these shares needn't show which atom is held most loosely.", "A separate calculation of its harmonic spectrum, by frozen waves, found no imaginary mode at its own wavevectors.", "The remaining notes are on the crystal's structure and ground state.", "The magnetic order is undecided, since the states that were compared may fill their orbitals differently.", "In its magnetic order, a distortion strains the crystal by up to 1.7% and shifts atoms by up to 0.08 Å, which is averaged out in the structure that is given.", "The ground state's band edges weren't searched for again with spin–orbit coupling, so its gap with that may be too wide.", "The crystal has moments on Ir, which has no U, and in our tests on such compounds so narrow a gap in r²SCAN+U was typically a seventh of HSE06's."]}, "run_times": {"this_property": ["Drawing of randomly displaced supercells: 4 s on 4 vCPUs (AMD EPYC).", "r²SCAN+U single point, 44 runs (spin-polarised): from 2.3 min (108 atoms, 18 k-points) to 17 min (180 atoms, 32 k-points) on 16 vCPUs, summing to 4.0 h.", "phono3py and FourPhonon, phonon Boltzmann transport with three-phonon scattering and randomly sampled four-phonon processes, after a fit of force constants to given forces (18 atoms, 405 three-phonon q-points): 5.0 min on 16 vCPUs (AMD EPYC).", "Together these used 65 vCPU-hours."]}}